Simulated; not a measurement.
{"formula": "Al4Sb3As", "space_group": "P-43m", "property": "a dopant's or impurity's charge states, levels and formation energy", "of": {"defect": "La on Al's site"}, "series": ["Guests on Al's site in Al4Sb3As (P-43m)", "La on Al's site in different crystals"], "results": {"r²SCAN+rVV10": {"method": {"name": "r²SCAN+rVV10 supercell at one k-point, searched from several starting structures in PBEsol, corrected for its size, and set against HSE06's band edges", "program": "VASP 6.6.1 for the supercells and the alignment of the band edges, and our DFT code for the host's permittivities, gap in HSE06 and competing phases, with our own scripts for the search, the relaxations and the size correction", "known_error": "As it's run here, against 16 measured levels of s and p elements on a site (12 in Si or Ge), this method was 0.09 eV off on average, or 7% of the gap (34% at worst), where guessing mid-gap is 31% off. That passed our mark. It gave no value for 2 more. The tests of the method as it's run here weren't blind: the calculation, and our rules for which values count, were refined after results on those cases had been seen, though nothing was fitted to them. Formation energies were checked only for 8 interstitial 3d metals in Si, and were 0.43 eV (16%) from measured ones on average, and mostly too low.", "formation_energies": "They are VASP's, all raised by 0.02 eV, which is our DFT code's difference from it on single points at a charge of 0, each with its own elements. That is because VASP's PAW files here are lighter."}, "values": {"host_band_gap_in_HSE06_eV": 1.42, "stable_charges": [1, 0], "transition_levels": [{"charges": "+1/0", "above_valence_band_eV": 0.05, "below_conduction_band_eV": 1.37}], "formation_energy_with_fermi_level_at_valence_band_top_eV": {"+1": 2.38, "0": 2.43, "-1": 4.25}, "formation_energy_with_fermi_level_in_mid_gap_eV": 2.43, "growth_for_these_energies": {"favours_the_defect": "most", "chemical_potentials_from_elements_at_0_K_eV": {"La": -2.54, "Al": 0.0}, "in_equilibrium_with": ["the phases into which the crystal would decompose, in its place", "solid AlSb from the Materials Project", "solid LaSb from the Materials Project"]}, "unpaired_electrons": {"+1": 1, "0": 0}}, "bader_charges": {"method": "Bader's partition of r²SCAN+rVV10's density in our DFT code, on VASP's structures and spins, in units of e. They are usually much smaller than formal charges.", "by_the_cell's_charge": {"+1": {"guest": 1.57, "atom_that_it_replaces": 1.91, "nearest_neighbours": [{"element": "Al", "count": 1, "mean_charge": 1.86, "in_the_perfect_crystal": 1.91}, {"element": "Sb", "count": 3, "mean_charge": -1.64, "in_the_perfect_crystal": -1.87}, {"element": "As", "count": 1, "mean_charge": -1.89, "in_the_perfect_crystal": -2.03}]}, "0": {"guest": 1.55, "atom_that_it_replaces": 1.91, "nearest_neighbours": [{"element": "Al", "count": 1, "mean_charge": 1.85, "in_the_perfect_crystal": 1.91}, {"element": "Sb", "count": 3, "mean_charge": -1.73, "in_the_perfect_crystal": -1.87}, {"element": "As", "count": 1, "mean_charge": -1.94, "in_the_perfect_crystal": -2.03}]}}}, "second_code": {"method": "Our DFT code repeated the stable states in r²SCAN+rVV10 as single points on VASP's structures and spins, with its own PAW files and its own energies of the elements. It then searched each for a lower electronic state, with the spin free and the atoms held. The structures, the band edges, any change in a larger supercell and any hydrogen-like estimate are taken from the first calculation, so those aren't checked.", "levels_above_valence_band": {"(+1/0)": {"VASP_eV": 0.05, "dft_eV": 0.05, "difference_as_percent_of_the_gap": 0.0}}, "formation_energy_from_the_elements_in_mid_gap": {"VASP_eV": -0.13, "dft_eV": -0.11, "difference_as_percent": 12.7}, "search_by_charge": {"+1": "It found no state more than 0.05 eV lower.", "0": "It found no state more than 0.05 eV lower."}}, "g0w0": {"method": "Our DFT code ran G₀W₀ from r²SCAN, without spin–orbit coupling, on the host's own cell, with a k-mesh of 4×4×4, and on the defect's closed shells, with the supercell's 48 sites and one k-point. A closed shell's quasiparticle gives the level with the atoms held, and our own code corrects that for the cell's size, taking its charge as a point. VASP's energy of the relaxation that follows is added where an electron leaves, and subtracted where one arrives. A level that takes several electrons at once is the mean of its steps. These levels weren't converged in the cell's size or checked against measurements, and a d or f level can depend strongly on the functional from which G₀W₀ starts.", "host's_gap_eV": 1.66, "levels": {"(+1/0)": {"r²SCAN+rVV10's_level_as_percent_of_HSE06's_gap": 4, "G₀W₀'s_level_above_its_valence_band_eV": -0.04, "as_percent_of_its_gap": -3, "steps": [{"from_charge": 0, "to_charge": 1, "G₀W₀'s_level_with_the_atoms_held_eV": -0.15, "r²SCAN+rVV10's_relaxation_energy_eV": 0.11}]}}}}, "HSE06": {"method": {"name": "HSE06 supercell at one k-point, with the atoms relaxed from where r²SCAN+rVV10 left them after a search in PBEsol, and corrected for its size", "program": "Our DFT code, after the semilocal runs in VASP 6.6.1, with our own scripts for the search, the relaxations and the size correction", "known_error": "As it's run here, against 18 measured levels of s and p elements on a site (13 in Si or Ge), this method was 0.08 eV off on average, or 9% of the gap (36% at worst), and mostly too high, where guessing mid-gap is 32% off. That passed our mark. The tests of the method as it's run here weren't blind: the calculation, and our rules for which values count, were refined after results on those cases had been seen, though nothing was fitted to them."}, "values": {"host_band_gap_eV": 1.42, "stable_charges": [0], "transition_levels": []}}, "DD-RSH-CAM": {"method": {"name": "DD-RSH-CAM supercell at one k-point, with the atoms relaxed from where r²SCAN+rVV10 left them after a search in PBEsol, and also from where the other hybrid did, and corrected for its size", "program": "Our DFT code, after the semilocal runs in VASP 6.6.1, with our own scripts for the search, the relaxations and the size correction", "known_error": "As it's run here, against 16 measured levels of s and p elements on a site (13 in Si or Ge), this method was 0.10 eV off on average, or 10% of the gap (42% at worst), and mostly too high, where guessing mid-gap is 31% off. That passed our mark. It gave no value for 2 more. The tests of the method as it's run here weren't blind: the calculation, and our rules for which values count, were refined after results on those cases had been seen, though nothing was fitted to them."}, "values": {"host_band_gap_eV": 1.47, "stable_charges": [0], "transition_levels": []}}}, "agreement": "The functionals r²SCAN+rVV10, HSE06 and DD-RSH-CAM disagree on whether this defect can turn positive (a donor level): in r²SCAN+rVV10 it is stable at a charge of +1 and 0; in HSE06 and DD-RSH-CAM at 0. A level counts here however deep it is, and needn't dope the crystal. No level has a value in two of them. These results aren't independent: the hybrids start from r²SCAN+rVV10's structures and spins, or from each other's, and try no other charge, and r²SCAN+rVV10 takes HSE06's band edges.", "formation_energy_from_the_elements_in_mid_gap": {"about": "The guest comes from its element at 0 K, and any atom that it replaces returns to its own, so no compound limits their chemical potentials. The Fermi level is in the middle of HSE06's gap, and each method has its own lowest charge there. The elements have r²SCAN's structures and magnetic orders in each method, but for weak moments and moves worth under 0.05 eV, and any change that r²SCAN found in a larger supercell is added in each. Unless it's noted otherwise, the r²SCAN and rev-vdW-DF2 values are VASP's, shifted by our DFT code's difference from it on single points in r²SCAN. The HSE06 value comes from the same code and supercells as its levels, with no dispersion forces. The rev-vdW-DF2 value comes from single points in VASP on r²SCAN's structures and spins, at each charge within 0.5 eV of the lowest in r²SCAN. HSE06's and rev-vdW-DF2's formation energies haven't been checked against measurements. HSE06's value rests on elemental La, and a hybrid is poorly suited to a metal with partly filled d bands.", "r²SCAN+rVV10": {"program": "VASP, shifted towards our DFT code", "charge": 0, "energy_eV": -0.11}, "HSE06": {"program": "our DFT code", "charge": 0, "energy_eV": 0.0, "by_charge_with_fermi_level_at_valence_band_top_eV": {"0": 0.0}}, "rev-vdW-DF2": {"program": "VASP, shifted towards our DFT code", "charge": 0, "energy_eV": 0.17}, "agreement": {"on_the_sign": "they disagree", "spread_eV": 0.28}}, "explaining_quantities": {"about": "These are for the first supercell, and the charges that came out stable, except those whose energy is only an estimate. Each functional relaxes from the last one's structure, and stops once it's predicted to gain under 8 meV more (16 in r²SCAN, after its first step), so distances may be a few hundredths of an Å off its own minimum, or still the last one's. One k-point can split bonds that should be equal, by as much as 6% for a soft centre in a narrow gap, and so a splitting of that size doesn't show a real distortion. A guest's move off its site may be false too. Orbitals are Kohn–Sham ones at the supercell's one k-point, which misses the band edges, and count from that functional's own valence-band top with no correction for the cell's charge, so they aren't transition levels. The nearest atoms needn't all be bonded.", "host_band_edges_on_r²SCAN+rVV10's_structure_with_the_mean_potentials_aligned": {"r²SCAN+rVV10": {"valence_band_top_eV": 0.0, "conduction_band_bottom_eV": 1.13}, "HSE06": {"valence_band_top_eV": -0.26, "conduction_band_bottom_eV": 1.17}}, "host_static_permittivity_in_r²SCAN_principal_values": [11.3, 11.3, 11.3], "r²SCAN+rVV10": {"moments_and_shares": "within VASP's atomic spheres", "nearest_atoms_of_the_replaced_atom_Å": {"As": [2.51], "Sb": [2.65, 2.65, 2.65]}, "by_charge": {"+1": {"nearest_atoms_Å": {"As": [2.83], "Sb": [3.04, 3.08, 3.35], "Al": [3.42, 3.53]}, "guest_off_its_site_Å": 1.08, "largest_move_of_a_host_atom_Å": 0.65, "the_cell's_moment_μB": 1, "moment_on_the_guest_μB": 0.06, "highest_filled_orbital": {"eV": -0.26, "percent_on_the_guest": 12}, "lowest_empty_orbital": {"eV": 0.07, "percent_on_the_guest": 14}}, "0": {"nearest_atoms_Å": {"As": [2.84], "Sb": [3.0, 3.01, 3.44], "Al": [3.38, 3.49, 3.53]}, "guest_off_its_site_Å": 1.16, "largest_move_of_a_host_atom_Å": 0.56, "the_cell's_moment_μB": 0, "highest_filled_orbital": {"eV": -0.18, "percent_on_the_guest": 12}, "lowest_empty_orbital": {"eV": 1.48, "percent_on_the_guest": 26}}}}, "HSE06": {"moments_and_shares": "Hirshfeld's and Voronoi's, in our DFT code", "nearest_atoms_of_the_replaced_atom_Å": {"As": [2.51], "Sb": [2.65, 2.65, 2.65]}, "by_charge": {"0": {"nearest_atoms_Å": {"As": [2.83], "Sb": [2.98, 2.99, 3.37], "Al": [3.4, 3.52]}, "guest_off_its_site_Å": 1.11, "largest_move_of_a_host_atom_Å": 0.54, "the_cell's_moment_μB": 0, "highest_filled_orbital": {"eV": -0.23, "percent_on_the_guest": 7}, "lowest_empty_orbital": {"eV": 1.83, "percent_on_the_guest": 9}}}}, "DD-RSH-CAM": {"moments_and_shares": "Hirshfeld's and Voronoi's, in our DFT code", "nearest_atoms_of_the_replaced_atom_Å": {"As": [2.51], "Sb": [2.65, 2.65, 2.65]}, "by_charge": {"0": {"nearest_atoms_Å": {"As": [2.84], "Sb": [2.99, 3.0, 3.36], "Al": [3.4, 3.51, 3.54]}, "guest_off_its_site_Å": 1.12, "largest_move_of_a_host_atom_Å": 0.54, "the_cell's_moment_μB": 0, "highest_filled_orbital": {"eV": -0.23, "percent_on_the_guest": 7}, "lowest_empty_orbital": {"eV": 1.87, "percent_on_the_guest": 10}}}}}, "structure": {"host": {"relaxed_in": "r²SCAN+rVV10", "relaxed_by": "our DFT code", "cell": {"a": 6.035}, "sites": [["Al", "4e", 0.2401, 0.2401, 0.2401], ["Sb", "3c", 0, 0.5, 0.5], ["As", "1a", 0, 0, 0]], "starting_structure": "an ordered model of a disordered alloy, made by putting other elements into a structure from the Materials Project or the Crystallography Open Database and relaxing it with the learned potential PET-OMat"}, "defect_in_r²SCAN+rVV10": {"supercell_vectors_Å": [[-6.035, -6.035, 6.035], [-6.035, 6.035, 6.035], [-6.035, 0.0, -12.07]], "the_16_nearest_atoms_from_the_guest_by_charge_Å": {"+1": [["As", -1.25, -2.36, -0.94], ["Sb", -0.88, 1.24, 2.64], ["Sb", 2.59, 1.43, -0.87], ["Sb", 1.95, -1.66, 2.15], ["Al", -2.52, -0.63, -2.22], ["Al", 0.61, 2.75, -2.12], ["Al", -2.34, 2.68, 0.93], ["Sb", -0.87, 1.03, -3.56], ["Sb", -3.84, 1.08, -0.63], ["Al", 0.52, -3.53, -2.17], ["As", -0.89, 4.07, -0.6], ["Al", 3.79, -0.57, -2.11], ["Al", -2.48, -3.53, 0.83], ["Sb", 2.05, -1.92, -3.62], ["Al", -2.37, -0.45, 3.99], ["Sb", -3.89, -1.86, 2.32]], "0": [["As", -2.45, -1.01, -1.03], ["Sb", 1.15, -0.83, 2.64], ["Sb", 1.17, 2.63, -0.87], ["Al", -0.76, -2.33, -2.33], ["Sb", -1.78, 2.1, 2.06], ["Al", 2.57, -2.21, 0.83], ["Al", 2.61, 0.84, -2.23], ["Sb", 0.99, -0.77, -3.66], ["Sb", 0.98, -3.69, -0.78], ["As", 3.93, -0.75, -0.74], ["Al", -3.62, 0.74, -2.28], ["Al", -3.65, -2.25, 0.7], ["Al", -0.64, -2.21, 3.94], ["Al", -0.62, 3.96, -2.23], ["Sb", -1.99, -3.69, 2.19], ["Sb", -2.03, 2.28, -3.73]]}}}, "notes": {"on all the methods": ["Charges from +4 to −2 were calculated, in a supercell of 48 atoms whose images lie 10.5 Å apart. There, at one mean-value k-point, away from Γ, VASP relaxed 85 defect structures with PBEsol, and then, with r²SCAN+rVV10, the best at each charge that the defect held. A relaxation stops, often at its first step in the second functional, once it is predicted to gain under 4 meV more in the first or 8 meV in the second (16 after its first step), and that gain is counted. One that runs out of steps may have up to 50 meV left. The size correction (after Kumagai and Oba) uses a static permittivity of 11.3. Of the structures in PBEsol, 48 began from random distortions, at charges of +2, +1, 0 and −1. Where PBEsol left other forms near the best there, the lowest few were relaxed in r²SCAN+rVV10 too. Last, two in PBEsol began from the best structure of a nearby charge. That stage found no clearly lower state that is counted.", "With r²SCAN+rVV10, VASP also ran the states that are stable or nearly so in a larger supercell, of 96 atoms whose images lie 14.8 Å apart, but at a charge of +1, a carrier that was held in the first cell didn't stay localised there by our test, which can be too strict. So they all keep the first cell's energies, of which that state's is less sure than usual.", "An electron that might trap itself beside it wasn't sought.", "Only the nearest neighbours are listed, so longer bonds may be left out.", "Every value leaves out spin–orbit coupling, which in r²SCAN+rVV10 narrows the host's gap by 0.18 eV (16%).", "The host was relaxed with its symmetry kept. On a coarser k-mesh that both codes took, VASP's gap with the supercell's PAW files differs from our DFT code's in HSE06 by +0.018 eV (+1.3%), and in DD-RSH-CAM by +0.088 eV (+6.0%). The conduction-band bottom is set by our DFT code's gap, so depths below it from VASP's cells would change by as much against VASP's own.", "DD-RSH-CAM's share of exact exchange comes from the electronic permittivity in r²SCAN, and wasn't made self-consistent. Fitted to the screening in the random-phase approximation on r²SCAN's bands, its inverse range is 1.16 Å⁻¹.", "The search can still miss a lower structure. In 91 settled defects of a random sample, twelve further random starting structures at each charge that they held lowered the least energy at some Fermi level by over 0.1 eV in 11, in r²SCAN's first supercell. The median of those falls was 0.4 eV (17% of the gap), and the largest 1.9 eV. Counting unstable charges too, 27 of 424 states fell by over 0.1 eV. This record's values include no such further random structures.", "These energies are the first supercell's alone, at one k-point. ", "To scale any error here, 0.1 eV is 7% of this crystal's gap in HSE06. The tests and other runs of ours that the methods' notes cite mostly used earlier builds of the programs."], "on r²SCAN+rVV10": ["Aligned by the mean electrostatic potential, HSE06's valence-band top lies 0.26 eV below r²SCAN+rVV10's, and its conduction-band bottom 0.04 eV above r²SCAN+rVV10's, whose gap is 1.13 eV with the supercell's settings. Unless it is said below, a deep level stays put while those edges move, so its depth changes by that edge's shift.", "No negative state was found to be stable in the gap (though the crossing (0/−1) lies only 0.40 eV inside the conduction band).", "At a charge of 0, it has 1 As at 2.84 Å, 3 Sb at 3.00 to 3.44 Å and 1 Al at 3.38 Å, where Al had 1 As at 2.51 Å and 3 Sb at 2.65 Å, and lies 1.2 Å off the site. At a charge of +1, with one unpaired electron and 36% of the atoms' spin on one Sb, it has 1 As at 2.83 Å, 3 Sb at 3.04 to 3.35 Å and 1 Al at 3.42 Å, where Al had 1 As at 2.51 Å and 3 Sb at 2.65 Å, and lies 1.1 Å off the site.", "These energies put the crystal 26 meV per atom above its competing phases of other formulas, which is within the functional's error, so it is taken as level with them, which narrows the chemical potentials' range or fixes them.", "Where La has a partly filled d or f shell, its levels are less sure, since r²SCAN misplaces such a shell.", "These numbers aren't settled, and are only for information. With the Fermi level at the valence-band top, the formation energy came out at 2.65 eV at a charge of +2.", "With the Fermi level at the valence-band top, the formation energy is 3.62 eV at a charge of +3 and 6.30 eV at −2. By these runs those charges are never stable, and in a larger cell the defect may not keep them.", "The supercell's shape and volume were held, and the strain around this La reaches its images, so the formation energies may be too high or too low.", "At a charge of −1, where it isn't stable, the last carriers may be the band's own, which only so small a cell holds near the defect. The level (+1/0) lies inside r²SCAN's own valence band, and would leave the gap if it moved with that edge to HSE06's. The level (+1/0) lies so near the valence-band top that the charge +1 may not be stable.", "The chemical potentials rest on energies at 0 K in r²SCAN+rVV10, by our DFT code, of the elements, the host and any competing phases, each relaxed within its symmetry and searched for lower magnetic states in small cells. Those phases were picked from lists of known and predicted crystals by earlier calculations and learned potentials' estimates, so one may have been missed. Unmeasured cells that seem to be only the host with a little of the guest weren't counted.", "The formation energy depends only on the difference between the two chemical potentials, and other pairs may give the same."], "on HSE06": ["Our DFT code then relaxed the perfect cell and seven of the defect's structures in HSE06, on the same lattice but without dispersion forces. The perfect cell's atoms moved by up to 0.01 Å, which gained 0.00 eV, and the defect's structures were given the same moves beforehand. The valence-band top and the gap of 1.42 eV are HSE06's by our DFT code for the crystal's own cell, whose atoms were relaxed likewise, but on a k-mesh and with its symmetry kept. That hardly changed the gap.", "At each structure's end our DFT code searched for a lower electronic state, with the net spin free. The atoms were held in that search, so it can miss a state that is lower only once they have moved. For the states that count it found none more than 0.03 eV lower.", "The defect is neutral at every Fermi level, with no level found in the gap. No positive state was found to be stable in the gap (though the crossing (+1/0) lies only 0.10 eV inside the valence band). No negative state was found to be stable in the gap (though the crossing (0/−1) lies only 0.37 eV inside the conduction band).", "Counting from the valence-band top, the study from r²SCAN+rVV10's energies, in the same gap, has (+1/0) at 0.05 eV.", "At a charge of 0, it has 1 As at 2.83 Å, 3 Sb at 2.98 to 3.37 Å and 1 Al at 3.40 Å, where Al had 1 As at 2.52 Å and 3 Sb at 2.65 Å, and lies 1.1 Å off the site.", "At a charge of +2 it can rearrange, but the best such structure that was found misses being stable by 0.44 eV where it comes nearest: it has 1 As at 2.84 Å and 3 Sb at 3.11 to 3.23 Å, where Al had 1 As at 2.52 Å and 3 Sb at 2.65 Å, and lies 1.0 Å off the site, and one Sb atom has moved 1.1 Å away from the defect's site, and two Sb have formed a bond of 2.98 Å.", "The defect's own relaxation in HSE06 gained 0.05 eV at +3, 0.18 eV at +2, 0.02 eV at +1, 0.01 eV at 0, 0.01 eV at −1 and 0.01 eV at −2.", "Where La has a partly filled d or f shell, its levels are less sure, since its starting structures and spins come from semilocal functionals, and a hybrid too can misplace such a shell."], "on DD-RSH-CAM": ["Our DFT code then relaxed the perfect cell and eight of the defect's structures in DD-RSH-CAM, on the same lattice but without dispersion forces. The perfect cell's atoms hardly moved. The valence-band top and the gap of 1.47 eV are DD-RSH-CAM's by our DFT code for the crystal's own cell, whose atoms were relaxed likewise, but on a k-mesh and with its symmetry kept. That hardly changed the gap. DD-RSH-CAM's share of exact exchange falls from 100% at short range to 10% at long range, which is the inverse of the crystal's electronic permittivity, and is half way between at 0.4 Å.", "At each structure's end our DFT code searched for a lower electronic state, with the net spin free. The atoms were held in that search, so it can miss a state that is lower only once they have moved. For the states that count it found none more than 0.03 eV lower.", "At a charge of +2 the defect was also relaxed from the structure and spin that it has in HSE06, which gave the state that counts, whose gain on relaxing is from there.", "The defect is neutral at every Fermi level, with no level found in the gap. No positive state was found to be stable in the gap (though the crossing (+1/0) lies only 0.04 eV inside the valence band). No negative state was found to be stable in the gap (though the crossing (0/−1) lies only 0.29 eV inside the conduction band).", "Counting from the valence-band top, the study from r²SCAN+rVV10's energies, in HSE06's gap of 1.4 eV, has (+1/0) at 0.05 eV. That puts (+1/0) 1.37 eV below HSE06's conduction-band bottom.", "At a charge of 0, it has 1 As at 2.84 Å, 3 Sb at 2.99 to 3.36 Å and 1 Al at 3.40 Å, where Al had 1 As at 2.51 Å and 3 Sb at 2.65 Å, and lies 1.1 Å off the site.", "At a charge of +2 it can rearrange, but the best such structure that was found misses being stable by 0.32 eV where it comes nearest: it has 1 As at 2.85 Å and 3 Sb at 3.09 to 3.22 Å, where Al had 1 As at 2.51 Å and 3 Sb at 2.65 Å, and lies 1.0 Å off the site, and one Sb atom has moved 1.1 Å away from the defect's site, and two Sb have formed a bond of 3.02 Å.", "The defect's own relaxation in DD-RSH-CAM gained 0.04 eV at +3, 0.01 eV at +2, 0.01 eV at +1, 0.01 eV at 0, 0.01 eV at −1 and 0.01 eV at −2.", "Where La has a partly filled d or f shell, its levels are less sure, since its starting structures and spins come from semilocal functionals, and a hybrid too can misplace such a shell."]}, "run_times": ["HSE06 single point, with a search for lower states, in our DFT code (48 atoms): 87 s on 8 vCPUs (AMD EPYC).", "HSE06 relaxation, with a search for lower states, in our DFT code (48 atoms): 15 s on one H200.", "HSE06 band edges of the host in our DFT code (8 atoms): 7 s on 16 vCPUs (AMD EPYC).", "HSE06 relaxation of the host's own cell in our DFT code (8 atoms): 12 s on 8 vCPUs (Intel Xeon).", "HSE06 band edges of the host in our DFT code (8 atoms): 7 s on 8 vCPUs (AMD EPYC).", "HSE06 relaxation, with a search for lower states, in our DFT code, 8 runs (48 atoms): 182 to 810 s each on 8 vCPUs (AMD EPYC, Intel Xeon).", "DD-RSH-CAM single point, with a search for lower states, in our DFT code (48 atoms): 124 s on 8 vCPUs (AMD EPYC).", "DD-RSH-CAM relaxation, with a search for lower states, in our DFT code, 9 runs (48 atoms): 78 to 1,114 s each on 8 vCPUs (AMD EPYC, Intel Xeon).", "DD-RSH-CAM band edges of the host in our DFT code (8 atoms): 8 s on 16 vCPUs (AMD EPYC).", "DD-RSH-CAM relaxation of the host's own cell in our DFT code (8 atoms): 22 s on 8 vCPUs (Intel Xeon).", "DD-RSH-CAM band edges of the host in our DFT code (8 atoms): 44 s on 8 vCPUs (Intel Xeon).", "HSE06 single point of a reference in our DFT code, 2 runs (1 to 4 atoms): 11 to 62 s each on 8 vCPUs (AMD EPYC).", "r²SCAN+rVV10 single point, with a search for lower states, in our DFT code, 3 runs (48 atoms): 50 to 94 s each on 8 vCPUs (AMD EPYC, Intel Xeon).", "r²SCAN+rVV10 single point of a reference in our DFT code, 2 runs (1 to 4 atoms): 4 to 5 s each on 8 vCPUs (AMD EPYC).", "G₀W₀ of the host in our DFT code (8 atoms): 25 s on 16 vCPUs (Intel Xeon).", "G₀W₀ of a doped supercell in our DFT code (48 atoms): 61 s on 16 vCPUs (AMD EPYC)."]}